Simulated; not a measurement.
{"formula": "CoPt2Sn4", "space_group": "R-3m", "property": "Bader charges", "method": {"name": "r²SCAN, with Bader's analysis of the density", "program": "our DFT code", "known_error": "In our tests on over 100 crystals, our DFT code's and VASP's mean charges of an element differed by 0.01 e in the median, and by about 0.3 e at most, in perchlorates, where our DFT code's match a calculation with all the electrons."}, "notes": ["Sites are numbered by element in the order of the structure's list, and are given only where an element's atoms differ by 0.05 e or more.", "A Bader charge is not an oxidation state: in a salt it's usually smaller, and in an alloy it also counts how the atoms share the space.", "Our own script averages the atoms' charges, and gives any maximum of the density on a bond between two like atoms of a non-metal or metalloid to those atoms.", "Electrons between the atoms, as in an electride, count as an atom's unless the density has a maximum there.", "The values leave out spin–orbit coupling.", "The remaining notes are on the crystal's structure and ground state.", "r²SCAN puts the magnetic metals Cr, Fe and Co too low in energy beside many of their compounds, so one that has been made can seem unstable, most of all where that element is among its competing phases.", "r²SCAN can give a metal moments that are too large, or that the real one lacks, and can choose the wrong order."], "caution": "The crystal's structure or ground state is in some doubt; see the notes after the results.", "values": {"mean_charges_e": {"Co": 0.01, "Pt": -1.25, "Sn": 0.62}, "charges_of_unlike_sites_e": {"Sn1": 0.72, "Sn2": 0.52}, "mean_basin_volumes_Å3": {"Co": 13.8, "Pt": 23.8, "Sn": 20.6}}, "structure": {"cell": {"a": 4.29, "c": 27.047}, "sites": [["Co", "3a", 0, 0, 0], ["Pt", "6c", 0, 0, 0.094], ["Sn", "6c", 0, 0, 0.2012], ["Sn", "6c", 0, 0, 0.3761]], "relaxed_in": "r²SCAN", "starting_structure": "a calculated one from the Alexandria database"}, "ground_state": {"method": "r²SCAN", "program": "our DFT code", "energy_above_hull_meV_per_atom": 57, "magnetic_order": "antiferromagnetic"}, "notes_on_the_results": {"notes": ["The remaining notes are on the crystal's structure and ground state.", "In its magnetic order, a distortion shifts atoms by up to 0.01 Å, which is averaged out in the structure that is given."]}, "run_times": {"this_property": ["Our DFT code, r²SCAN single point with Bader charges (14 atoms, 360 k-points, spin-polarised): 62 s on 16 vCPUs (AMD EPYC)."]}}